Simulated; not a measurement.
{"formula": "NaCuSnS3", "space_group": "P2_1/m", "property": "electric field gradients and quadrupole couplings", "method": {"name": "r²SCAN", "program": "dft", "known_error": "In our tests on 74 crystals, 83 quadrupole couplings of various elements lay typically 10% from the measured ones, and within 25% four times in five, though small ones can be far off."}, "notes": ["The gradients are for atoms at rest. Vzz is the tensor's principal value of largest size. A coupling is the size of eQVzz/h, for the isotope's tabulated quadrupole moment Q (Stone, IAEA, INDC(NDS)-0833, 2021). A site's number counts its element's sites in the structure's order.", "Spin–orbit coupling is left out, which can move the gradients at and beside Sn. In our tests it moved some heavy elements' by next to nothing, and Bi's in Bi₂Se₃ by over half.", "The remaining notes are on the crystal's structure and ground state.", "r²SCAN puts Cu's and Ag's filled d levels too high, so such a compound's gap is typically 0.6 to 1.1 eV too narrow, and can close."], "caution": "Some of these results are doubtful; see the notes after them.", "values": {"sites": {"Na": {"Vzz_1e21_V_per_m2": 0.63, "asymmetry": 0.7, "isotope": "23Na", "quadrupole_coupling_size_MHz": 1.58, "highest_NQR_line_MHz": 0.85}, "Cu": {"Vzz_1e21_V_per_m2": 2.17, "asymmetry": 0.11, "Vzz_axis": "along c", "isotope": "63Cu", "quadrupole_coupling_size_MHz": 11.6, "highest_NQR_line_MHz": 5.79}, "Sn": {"Vzz_1e21_V_per_m2": 4.57, "asymmetry": 0.92}, "S1": {"Vzz_1e21_V_per_m2": 9.97, "asymmetry": 0.23, "isotope": "33S", "quadrupole_coupling_size_MHz": 16.7, "highest_NQR_line_MHz": 8.44}, "S2": {"Vzz_1e21_V_per_m2": -7.94, "asymmetry": 0.73, "isotope": "33S", "quadrupole_coupling_size_MHz": 13.3, "highest_NQR_line_MHz": 7.23}, "S3": {"Vzz_1e21_V_per_m2": 3.41, "asymmetry": 0.93, "isotope": "33S", "quadrupole_coupling_size_MHz": 5.72, "highest_NQR_line_MHz": 3.25}}}, "structure": {"cell": {"a": 7.217, "b": 3.809, "c": 9.841, "beta": 107.71}, "sites": [["Na", "2e", 0.165, 0.25, 0.1901], ["Cu", "2e", 0.903, 0.25, 0.4381], ["Sn", "2e", 0.3612, 0.25, 0.8263], ["S", "2e", 0.0065, 0.25, 0.681], ["S", "2e", 0.5704, 0.25, 0.325], ["S", "2e", 0.7119, 0.25, 1.0007]], "relaxed_in": "r²SCAN", "starting_structure": "a calculated one from the Alexandria database"}, "ground_state": {"method": "r²SCAN", "program": "dft", "energy_above_hull_meV_per_atom": 49, "magnetic_order": "none"}, "notes_on_the_results": {"notes": ["By Löwdin's projections, Cu's d orbitals hold 9.79 electrons, and dxy + dx²−y² − (dxz + dyz)/2 − dz² is +0.06, with z along the axis of Vzz. These counts move charge from anions to cations, so they compare only between sites with like neighbours, and to about 0.03 electron. A positive imbalance makes Vzz more positive, but uneven p orbitals, which aren't counted, often outweigh it.", "Where the asymmetry is near 1, Vzz's sign and axis say little."]}, "run_times": {"this_property": ["r²SCAN single point with electric field gradients (12 atoms, 140 k-points): 24 s on 4 vCPUs (Intel Xeon).", "r²SCAN single point (12 atoms, 140 k-points): 30 s on 4 vCPUs (Intel Xeon).", "Together these used 3.6 vCPU-minutes."]}}